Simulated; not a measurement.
{"formula": "Mg3P2", "space_group": "Ia-3", "property": "point defect", "of": {"defect": "Zn on Mg's site"}, "method": {"name": "r²SCAN supercell at one k-point, searched from several starting structures in PBEsol, corrected for its size, and set against HSE06's band edges", "program": "VASP 6.6.1, with our DFT code for the band edges and the permittivity, and pydefect 0.10.1 for the correction"}, "notes": ["Aligned by the mean electrostatic potential, HSE06's valence-band top lies 0.31 eV below r²SCAN's, and its conduction-band bottom 0.03 eV below r²SCAN's, whose gap is 1.97 eV with the supercell's settings. Unless it is said below, a deep level stays put while those edges move, so its depth changes by that edge's shift.", "An electron that might trap itself beside it wasn't sought. Only the nearest neighbours are listed, so longer bonds may be left out.", "The remaining notes are on the crystal's structure and ground state.", "The gap in r²SCAN is typically 20 to 30% too narrow, by our tests."], "caution": "Some of these results are doubtful; see the notes after them.", "values": {"host_band_gap_eV": 2.24, "stable_charges": [0], "transition_levels": [], "formation_energy_with_fermi_level_at_valence_band_top_eV": {"+2": 0.52, "0": 0.24}, "formation_energy_with_fermi_level_in_mid_gap_eV": 0.24, "growth_for_these_energies": {"favours_the_defect": "most", "chemical_potentials_from_elements_at_0_K_eV": {"Zn": -0.3, "Mg": -1.14}, "in_equilibrium_with": ["solid MgZn₂P₂ (structure by analogy)"]}}, "structure": {"cell": {"a": 12.011}, "sites": [["Mg", "48e", 0.1038, 0.1362, 0.6299], ["P", "8a", 0, 0, 0], ["P", "24d", 0.2737, 0, 0.25]], "relaxed_in": "r²SCAN", "starting_structure": "a measured one from the Crystallography Open Database"}, "ground_state": {"method": "r²SCAN", "program": "our DFT code", "energy_above_hull_meV_per_atom": 0, "magnetic_order": "none"}, "notes_on_the_results": {"notes": ["Charges from +2 to −2 were calculated, in a supercell of 80 atoms whose images lie 12.0 Å apart. There, at one mean-value k-point, away from Γ, VASP relaxed 19 defect structures with PBEsol, and then, with r²SCAN, the best at each charge that the defect held. A relaxation stops, often at its first step in the second functional, once it is predicted to gain under 4 meV more in the first or 8 meV in the second, and that gain is counted. One that runs out of steps may have up to 50 meV left. The size correction (after Kumagai and Oba) uses a static permittivity of 11.0.", "The defect is neutral at every Fermi level, with no level in the gap. No positive state was found to be stable in the gap (though the crossing (+2/0) lies only 0.14 eV inside the valence band).", "At a charge of 0, it has 4 P at 2.44 to 2.56 Å, where Mg had 4 P at 2.53 to 2.63 Å.", "At a charge of +2 it or the atoms near it can rearrange, but the best such structure that was found misses being stable by 0.28 eV where it comes nearest: it has 4 P at 2.32 to 2.52 Å and 1 Mg at 2.76 Å, where Mg had 4 P at 2.53 to 2.63 Å, and lies 0.7 Å off the site, and one P atom has moved 1.3 Å towards the defect's site, and two P have formed a bond of 2.34 Å.", "With the Fermi level at the valence-band top, the formation energy is 5.83 eV at a charge of −2. By these runs that charge is never stable, and in a larger cell the defect may not keep it."], "on_the_method": {"known_error": "This sort of defect wasn't checked systematically, but donors' levels deeper than 0.1 eV were 0.4 eV from measured ones on average, and anion vacancies' 0.6 eV; formation energies were 0.5 eV off for Schottky and Frenkel pairs, nearly all in halides, and a like calculation of neutral oxygen vacancies was 0.8 eV off."}}, "run_times": {"this_property": ["Our DFT code, r²SCAN single point (40 atoms, 3×3×3 k-mesh): 14 s on 4 vCPUs (AMD EPYC).", "Our DFT code, HSE06 single point (40 atoms, 3×3×3 k-mesh): 93 s on 32 vCPUs (AMD EPYC).", "Our DFT code, r²SCAN single point with band energies (40 atoms, 3×3×3 k-mesh, bands at 4 k-points): 8 s on 16 vCPUs (AMD EPYC).", "Our DFT code, r²SCAN DFPT Γ-point phonons, permittivity and Born charges with their ground state (40 atoms, 3×3×3 k-mesh, further k-points of its own for the field's response): 2.4 min on 16 vCPUs (AMD EPYC).", "pydefect, finite-size charge corrections, 18 runs: 2 to 5 s each on 4 vCPUs, summing to 55 s.", "Its runs, timed or not, include those on the perfect crystal, and any on an element, but not those behind its hull of competing phases."]}}